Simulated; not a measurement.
{"formula": "K2ThSeS2", "space_group": "C2/m", "property": "point defect", "of": {"defect": "Nb on Th's site"}, "method": {"name": "HSE06 supercell at one k-point, with the atoms held where r²SCAN+rVV10 left them after a search in PBEsol, and corrected for its size", "program": "VASP 6.6.1, with our DFT code for the band gap and the permittivities, and pydefect 0.10.1 for the correction"}, "notes": ["Charges from +2 to −3 were calculated, in a supercell of 48 atoms whose images lie 11.7 Å apart. There, at one mean-value k-point, away from Γ, VASP relaxed 23 defect structures with PBEsol, and then, with r²SCAN+rVV10, the best at each charge that the defect held. A relaxation stops, often at its first step in the second functional, once it is predicted to gain under 4 meV more in the first or 8 meV in the second, and that gain is counted. One that runs out of steps may have up to 50 meV left. The size correction (after Kumagai and Oba) uses a static permittivity of 7.9 to 12.6 by axis.", "Each charge's spin was chosen at a k-point that splits degenerate levels, and in PBEsol unless another came close there, so a higher one may be the true one. Only the nearest neighbours are listed, so longer bonds may be left out.", "The remaining notes are on the crystal's structure and ground state.", "The gap in r²SCAN+rVV10 is typically 20 to 30% too narrow, by our tests."], "caution": "Some of these results are doubtful; see the notes after them.", "structure": {"cell": {"a": 7.461, "b": 12.997, "c": 7.827, "beta": 109.2}, "sites": [["K", "2a", 0, 0, 0], ["K", "2d", 0, 0.5, 0.5], ["K", "4g", 0, 0.3378, 0], ["Th", "4h", 0, 0.1721, 0.5], ["Se", "4i", 0.2124, 0, 0.7196], ["S", "8j", 0.2424, 0.1845, 0.291]], "relaxed_in": "r²SCAN+rVV10", "starting_structure": "a calculated one, made by putting other elements into a structure from the Materials Project or the Crystallography Open Database and relaxing it with the learned potential PET-OMat"}, "values": {"host_band_gap_eV": 3.66, "stable_charges": [2, 1, 0, -1, -2], "transition_levels": [{"charges": "+2/+1", "above_valence_band_eV": 0.52, "below_conduction_band_eV": 3.14}, {"charges": "+1/0", "above_valence_band_eV": 1.84, "below_conduction_band_eV": 1.83}, {"charges": "0/-1", "above_valence_band_eV": 2.56, "below_conduction_band_eV": 1.1}, {"charges": "-1/-2", "above_valence_band_eV": 3.39, "below_conduction_band_eV": 0.28}]}, "ground_state": {"method": "r²SCAN+rVV10", "program": "our DFT code", "energy_above_hull_meV_per_atom": 6, "magnetic_order": "none"}, "notes_on_the_results": {"notes": ["VASP then ran HSE06 on six of the defect's structures and on the perfect cell, with the atoms held. Those are the states that were stable in r²SCAN or might become so, with any other spin that lay lowest in PBEsol but that neither of the two could hold, and the hybrid hasn't tested any other charge. The valence-band top is the perfect cell's highest level, moved by r²SCAN's step from its k-point to the true top, and the gap of 3.7 eV is HSE06's by our DFT code. These values leave out spin–orbit coupling, which narrows the ground state's gap by 0.06 eV.", "As the Fermi level rises through the gap, the defect's charge goes from +2 to +1, then 0, then −1, then −2. (+2/+1) lies 0.52 eV above the valence-band top and 3.14 eV below the conduction-band bottom. (+1/0) lies 1.84 eV above the valence-band top and 1.83 eV below the conduction-band bottom. (0/−1) lies 2.56 eV above the valence-band top and 1.10 eV below the conduction-band bottom. (−1/−2) lies 3.39 eV above the valence-band top and 0.28 eV below the conduction-band bottom.", "Counting from the valence-band top, the study from r²SCAN+rVV10's energies, in the same gap, has (+2/+1) at 0.37 eV; (+1/0) at 1.94 eV; (0/−1) at 2.57 eV; (−1/−2) at 3.28 eV.", "At a charge of +1, it has 4 S at 2.44 to 2.53 Å and 2 Se at 2.74 Å, where Th had 4 S at 2.79 to 2.81 Å and 2 Se at 2.95 Å. At a charge of 0, with one unpaired electron and 93% of the atoms' spin on one Nb, it has 4 S at 2.52 to 2.58 Å and 2 Se at 2.77 Å, where Th had 4 S at 2.79 to 2.81 Å and 2 Se at 2.95 Å. At a charge of +2, with one unpaired electron and 87% of the atoms' spin on two Se, it has 4 S at 2.36 to 2.48 Å and 2 Se at 2.78 Å, where Th had 4 S at 2.79 to 2.81 Å and 2 Se at 2.95 Å, and lies 0.4 Å off the site. At a charge of −1, with two unpaired electrons and 94% of the atoms' spin on one Nb, it has 4 S at 2.58 to 2.71 Å and 2 Se at 2.86 Å, where Th had 4 S at 2.79 to 2.81 Å and 2 Se at 2.95 Å. At a charge of −2, with three unpaired electrons and 93% of the atoms' spin on one Nb, it has 4 S at 2.71 to 2.76 Å and 2 Se at 2.91 Å, where Th had 4 S at 2.79 to 2.81 Å and 2 Se at 2.95 Å.", "In HSE06 some of the charge is in a band at a charge of −3, so that state is left out.", "Where Nb has a partly filled d or f shell, its levels are less sure, since its structures and spins come from semilocal functionals, and a hybrid too can misplace such a shell. Much of the conduction-band bottom lies on Th, whose 5f levels r²SCAN+rVV10 misplaces, so the defect's levels are less sure than usual. That near the conduction-band bottom, and at so high a charge, (−1/−2) may not lie in the gap at all, given the error of the correction for the cell's size.", "In the study in r²SCAN, the last hole at a charge of +2 is bound hardly more deeply, if at all, than one that traps itself in the perfect crystal, which gains 0.43 eV with its self-interaction avoided. So it may belong or pass to the host, and that charge may not be stable. HSE06 often makes so wide a gap too narrow, by a few tenths of an eV or, in the widest, by over 2 eV, so levels may lie further from one edge or both than is given, and one just inside the true gap may be missed."], "on_the_method": {"known_error": "Twenty donors' levels were 0.13 eV from measured ones on average, but the eight deeper than 0.1 eV were 0.3 off and the worst 1.2."}}, "run_times": {"this_property": ["Our DFT code, r²SCAN single point, 2 runs (12 atoms): 9 s (3×3×3 k-mesh) and 28 s (108 k-points) on 4 vCPUs (Intel Xeon).", "Our DFT code, r²SCAN single point with band energies (12 atoms, 3×3×3 k-mesh, bands at 69 k-points): 14 s on 16 vCPUs (Intel Xeon).", "Our DFT code, r²SCAN single point with band energies, 2 runs (12 atoms): 16 s (3×3×3 k-mesh, bands at 10 k-points) and 23 s (4×4×4 k-mesh, bands at 4 k-points) on 4 vCPUs (Intel Xeon).", "Our DFT code, HSE06 single point with band energies (12 atoms, 20 k-points, bands at 1 k-point): 59 s on 16 vCPUs (Intel Xeon).", "Our DFT code, r²SCAN DFPT Γ-point phonons, permittivity and Born charges with their ground state (12 atoms, 3×3×3 k-mesh, further k-points of its own for the field's response): 19 s on 16 vCPUs (AMD EPYC).", "pydefect, finite-size charge corrections, 32 runs: 2 to 3 s each on 4 vCPUs, summing to 79 s.", "Its runs, timed or not, include those on the perfect crystal, and the semilocal search for the defect's structures."]}}